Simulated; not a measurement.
{"kind": "a ferroelectric domain wall's energy and its barrier to moving", "material": "ZnO", "phase": "wurtzite (P6₃mc), whose non-polar parent has flat hexagonal layers. That phase is assumed, and needn't be the stable one, nor switch in practice", "condition": "a bulk crystal strained across its polar axis, by +3% in both directions, with c relaxed, as in a film", "wall": "180° wall on (11-20), the armchair inversion boundary", "method": "Plane-wave PAW DFT at 0 K, with no applied field and no zero-point energy, in our DFT code, whose builds are named with the runs below. The main method is r²SCAN+rVV10, on whose forces the structures were relaxed. The periodic cell has 60 sites and two walls, and is 25 Å long. Its first two vectors are the single domain's, and its third was free, under that domain's own stress, so that the energies are enthalpies. The two domains were joined at a plane and relaxed, from 3 starts. The learned potential PET-MAD then relaxed 15 shaken or shifted copies of one wall, and DFT tried 1 of the other forms that it found. The step is a climbing elastic band of 7 images, on which one wall moves by 1.66 Å to its next like place, everywhere at once. PET-MAD relaxed 4 starting paths, and DFT 1 of them, with steps that the potential proposed. All that was done again in r²SCAN and PBEsol, each from its own relaxed crystal. The values in LDA and HSE06 are single points on the main method's structures, stretched to each one's own lattice, which tend to agree better than separate relaxations would. Our DFT code's energies are on a 4×4×1 k-mesh through Γ, where the relaxations had it shifted, at a cutoff of 540 eV (510 in HSE06). Its search for lower electronic states was on for each of those points, which were closed shells, without spin. A real wall moves far more easily, by small nuclei and with the help of heat.", "numerical_checks": "In a few early wurtzites and PbTiO₃, VASP's wall energies and barriers on the same structures lay within 3% of these. In 19 walls a search three times as wide changed no energy by over 0.1%, and lowered no barrier by over 3.4 mJ/m² (7%). In short cells of 17 wurtzites and PbTiO₃ the RPA's wall energies lay 3 to 14% over r²SCAN's, and its barriers within 9%. In AgI, CuI and CuBr its energies were 25 to 290% higher, and its barriers up to 41%. In nine fluorites its energies lay within 3%, but for the Pbca wall's, which were about 10 mJ/m² (35 to 71%) lower, and its barriers were up to 54% higher. In longer cells GaN's values moved by under 1%, and the energy and barrier of PbTiO₃'s 90° wall by 1.5 and 11%.", "series": ["The 180° wall on (11-20), the armchair inversion boundary, in bulk ZnO that is strained across its polar axis, changing the biaxial strain"], "lab_check": "No measured barrier or binding energy was found, nor any directly measured wall energy, so those are unchecked. The main method met five of six marks on walls' structure and gap, which were set beforehand. At GaN's (10-10) wall one domain's Ga layers lie 7.5 pm along c from the other's N layers, against a measured 8 ± 1 (7% less), and the wall expands by 4.7 pm, against 0 ± 4, which is the miss (1.7% of the planes' spacing; Labat et al., doi:10.1021/acsnano.5b03857). That plane is lower than (11-20), as is seen. The gap there is unchanged within 0.4%, where luminescence suggests a fall of 0.55% (arXiv:1607.04036). That met its mark only barely, so small changes of a gap shouldn't be trusted. In GaN with 31% Sc, the steps between facing columns are 2% larger for the metals, and 15% smaller for N, than those imaged in a film that its authors modelled at that share (arXiv:2312.08645).", "wall_energy_mJ_per_m2": {"r²SCAN+rVV10": 165.1, "r²SCAN": 152.5, "PBEsol": 148.2, "LDA": 170.8, "HSE06": 137.4}, "barrier_to_one_step_mJ_per_m2": {"r²SCAN+rVV10": 81.4, "r²SCAN": 83.4, "PBEsol": 83.6, "LDA": 90.8, "HSE06": 86.8}, "agreement": "The methods agree on the sign of the wall's energy, and span 20% of the largest value. The methods agree on the sign of the barrier, and span 10% of the largest value.", "frame": "The wall lies in the xy plane, with the domain A above it and B below, and a step moves it upwards, so that B grows. From the non-polar parent, A's cations are shifted against its anions towards +x, and B's towards −x, and at a 90° wall both towards +z as well. A row is a line of atoms along x.", "in_r²SCAN+rVV10": {"single_domain": {"lattice_Å": {"a": 3.323, "c": 5.018}, "tensile_stress_GPa": {"a": 6.1, "c": 0.0}, "change_of_polarisation_as_the_wall_passes_by_Berry_phases_µC_per_cm2": 143.5}, "expansion_across_the_wall_pm": 6, "offset_of_A's_cation_lattice_from_B's_along_x_and_y_pm": [58, 0], "rows_across_the_wall": {"columns": "element, height above the wall (Å), shift along x (Å) from the middle of its three anions in the basal plane and the two along c", "rows": ["Zn -5.8 -0.516", "Zn -5.8 -0.516", "Zn -4.2 -0.516", "Zn -4.2 -0.517", "Zn -2.5 -0.509", "Zn -2.5 -0.509", "Zn -0.8 -0.379", "Zn -0.8 -0.379", "Zn 0.8 0.379", "Zn 0.8 0.379", "Zn 2.5 0.509", "Zn 2.5 0.509", "Zn 4.2 0.517", "Zn 4.2 0.517", "Zn 5.8 0.516", "Zn 5.8 0.516"]}, "bonds_and_charges": {"about": "An ion's neighbours are the counter-ions within 1.27 times the mean of its three shortest bonds.", "in_a_domain": {"Zn": {"ions_by_number_of_neighbours": {"4": 2}, "shortest_mean_longest_bond_Å": [1.986, 1.988, 1.993], "least_and_most_Bader_charge": [1.29, 1.29]}, "O": {"least_and_most_Bader_charge": [-1.29, -1.29]}}, "within_2.9_Å_of_the_wall": {"Zn": {"ions_by_number_of_neighbours": {"4": 8}, "shortest_mean_longest_bond_Å": [1.959, 1.99, 2.053], "least_and_most_Bader_charge": [1.29, 1.29]}, "O": {"least_and_most_Bader_charge": [-1.29, -1.29]}}, "the_same_at_the_top_of_the_step": {"Zn": {"ions_by_number_of_neighbours": {"4": 6}, "shortest_mean_longest_bond_Å": [1.949, 2.003, 2.359], "least_and_most_Bader_charge": [1.29, 1.29]}, "O": {"least_and_most_Bader_charge": [-1.3, -1.29]}}}, "step": {"wall's_area_in_the_cell_Å2": 28.9, "images'_energies_meV": [0, 51, 125, 147, 142, 147, 125, 51, 0], "share_of_the_step's_dipole_by_formal_charges": [0.0, 0.13, 0.27, 0.38, 0.5, 0.62, 0.74, 0.87, 1.0], "furthest_move": "Zn, by 0.51 Å", "order": "The cell's 2 moving rows go one after another.", "field_that_would_tilt_every_image_below_the_start_to_first_order_MV_per_cm": 11.0}}, "in_r²SCAN": {"lattice_Å": {"a": 3.333, "c": 5.04}, "tensile_stress_GPa": {"a": 6.2, "c": 0.0}, "change_of_polarisation_as_the_wall_passes_by_Berry_phases_µC_per_cm2": 144.0}, "in_PBEsol": {"lattice_Å": {"a": 3.326, "c": 5.045}, "tensile_stress_GPa": {"a": 6.0, "c": 0.0}, "change_of_polarisation_as_the_wall_passes_by_Berry_phases_µC_per_cm2": 145.6}, "band_edges": {"about": "On the k-mesh, with the potentials lined up in the middles of the domains.", "r²SCAN+rVV10": {"gap_of_a_single_domain_eV": 1.235, "gap_of_the_cell_with_walls_eV": 1.231, "shifts_of_its_valence_and_conduction_edges_eV": [0.02, 0.01]}, "HSE06": {"gap_of_a_single_domain_eV": 2.51, "gap_of_the_cell_with_walls_eV": 2.511, "shifts_of_its_valence_and_conduction_edges_eV": [0.01, 0.02]}}, "structure_in_r²SCAN+rVV10": {"about": "The atoms within 5.5 Å of the plane where the domains were joined, in Å.", "cell": [[5.018, 0.0, 0.0], [0.0, 5.755, 0.0], [0.0, 2.878, 25.037]], "atoms": ["Zn -0.295 1.825 -4.180", "Zn 2.214 3.740 -4.180", "O 0.221 3.743 -4.178", "O 2.730 1.822 -4.178", "Zn -0.291 4.703 -2.513", "Zn 2.218 0.862 -2.513", "O 0.222 0.864 -2.519", "O 2.731 4.701 -2.519", "Zn -0.255 1.837 -0.870", "Zn 2.253 3.728 -0.870", "O 0.201 3.743 -0.860", "O 2.710 1.822 -0.860", "Zn 0.248 4.715 0.878", "Zn 2.756 0.850 0.878", "O -0.208 0.865 0.867", "O 2.300 4.700 0.867", "Zn 0.283 1.825 2.521", "Zn 2.792 3.740 2.521", "O -0.230 3.742 2.527", "O 2.279 1.823 2.527", "Zn 0.288 4.703 4.188", "Zn 2.796 0.862 4.188", "O -0.229 0.865 4.186", "O 2.280 4.699 4.186"]}, "run_times": ["r²SCAN+rVV10 relaxation of the unit cell in our DFT code, with starts or steps proposed by the learned potential PET-MAD, and its Berry phases, 2 runs (4 atoms): 21 to 22 s each on 8 vCPUs (AMD EPYC).", "r²SCAN+rVV10 relaxations and elastic bands of a clean wall in our DFT code, with starts or steps proposed by the learned potential PET-MAD (60 atoms): 493 s on 8 vCPUs (AMD EPYC).", "r²SCAN+rVV10 single points in our DFT code, with a search for lower electronic states (60 atoms): 69 s on 8 vCPUs (AMD EPYC).", "LDA relaxation of the unit cell in our DFT code, with starts or steps proposed by the learned potential PET-MAD, and its Berry phases, 2 runs (4 atoms): 22 to 32 s each on 8 vCPUs (AMD EPYC).", "LDA single points in our DFT code, with a search for lower electronic states (60 atoms): 70 s on 8 vCPUs (AMD EPYC).", "HSE06 relaxation of the unit cell in our DFT code, with starts or steps proposed by the learned potential PET-MAD, 2 runs (4 atoms): 25 to 30 s each on 8 vCPUs (AMD EPYC).", "HSE06 single points in our DFT code, with a search for lower electronic states (60 atoms): 33 s on one H100.", "r²SCAN relaxation of the unit cell in our DFT code, with starts or steps proposed by the learned potential PET-MAD, and its Berry phases, 2 runs (4 atoms): 23 to 27 s each on 8 vCPUs (AMD EPYC).", "r²SCAN relaxations and elastic bands of a clean wall in our DFT code, with starts or steps proposed by the learned potential PET-MAD (60 atoms): 476 s on 8 vCPUs (AMD EPYC).", "r²SCAN single points in our DFT code, with a search for lower electronic states (60 atoms): 78 s on 8 vCPUs (AMD EPYC).", "PBEsol relaxation of the unit cell in our DFT code, with starts or steps proposed by the learned potential PET-MAD, and its Berry phases, 2 runs (4 atoms): 19 to 23 s each on 8 vCPUs (AMD EPYC).", "PBEsol relaxations and elastic bands of a clean wall in our DFT code, with starts or steps proposed by the learned potential PET-MAD (60 atoms): 379 s on 8 vCPUs (AMD EPYC).", "PBEsol single points in our DFT code, with a search for lower electronic states (60 atoms): 47 s on 8 vCPUs (AMD EPYC)."]}